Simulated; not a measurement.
{"formula": "Cs4OsO6", "space_group": "R-3c", "property": "spin–orbit splittings at the band edges", "method": {"name": "r²SCAN with spin–orbit coupling", "program": "dft", "known_error": "In our tests on 11 semiconductors with no atom heavier than tellurium, r²SCAN's split-off energies were typically 5% under the measured ones (in Carrier and Wei, arXiv:cond-mat/0403409), while its gaps are usually too narrow, and its spin splittings have had only one test against measurement (Sakano et al., arXiv:1205.3005)."}, "notes": ["The bands, and so the gap, were made self-consistent with spin–orbit coupling, with no atom moved.", "The crystal has an inversion, which with time reversal keeps every level twofold, so no band's spins are split.", "The remaining notes are on the crystal's structure and ground state.", "The gap in r²SCAN is typically 20 to 30% too narrow, by our tests.", "With spin–orbit coupling a gap in r²SCAN is usually too narrow, so it needn't be nearer the real one than the gap without."], "values": {"r²SCAN_gap_without_the_coupling_eV": 1.9, "r²SCAN_gap_with_the_coupling_eV": 1.73, "valence_top_at": "Γ", "conduction_bottom_at": "Γ", "valence_spin_splitting_meV": 0, "valence_spin_splitting_coefficient_α_eV_Å": 0, "conduction_spin_splitting_meV": 0, "conduction_spin_splitting_coefficient_α_eV_Å": 0}, "structure": {"cell": {"a": 10.968, "c": 14.227}, "sites": [["Cs", "6a", 0, 0, 0.25], ["Cs", "18e", 0.3603, 0, 0.25], ["Os", "6b", 0, 0, 0], ["O", "36f", 0.0116, 0.144, 0.4244]], "relaxed_in": "r²SCAN", "starting_structure": "a calculated one from the Alexandria database"}, "ground_state": {"method": "r²SCAN", "program": "dft", "energy_above_hull_meV_per_atom": 0, "magnetic_order": "none"}, "notes_on_the_results": {"notes": ["Without the coupling, the conduction edge at Γ has three levels within 27 meV. With it, the second pair of levels there lies 33 meV higher than the first, and the third 414 meV higher. The closest fit to one threefold level has a split-off energy of 397 meV, with the reverse of the coupling's sign in p orbitals. That doesn't count as a value, since without the coupling another level lies 372 meV higher, and the coupling here may be strong enough to mingle the two.", "Without the coupling, the valence edge isn't a threefold level that lies clear of the other bands, so it gets no split-off energy."]}, "run_times": {"this_property": ["r²SCAN+SOC single point with band energies (22 atoms, 3×3×3 k-mesh, with a search for the band edges over many further k-points): 9 s on 16 vCPUs (AMD EPYC)."]}}